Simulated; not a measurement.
{"formula": "BaFeSi4O10", "space_group": "P4/ncc", "property": "relaxed structure and ground state", "method": {"name": "optB88-vdW", "program": "VASP 6.6.1", "in_general": "The crystal is relaxed with density functional theory in VASP, a plane-wave PAW code, using optB88-vdW, a nonlocal van der Waals functional, with spin. DFT starts from a learned potential's guess (PET-MAD or PET-OMat) where that lies near the starting structure, and from the starting structure too where the guess goes far. A few collinear magnetic orders are tried wherever a moment survives, and the relaxation keeps the starting symmetry unless such an order lowers it. All this is at 0 K, for perfectly ordered crystals, without zero-point energy, spin–orbit coupling or a Hubbard U. VASP gives the energies, forces and stresses, and our own optimiser moves the atoms and the cell, with the stress corrected for the finite cutoff.", "caveats": ["This functional's exchange is a GGA's, which makes a magnetic insulator's gap far too narrow, or closes it. In our test rev-vdW-DF2 gave NiCl₂ 1.0 eV, where HSE06 gave 4.2."]}, "notes": ["This functional's exchange is a GGA's, which makes a magnetic insulator's gap far too narrow, or closes it. In our test rev-vdW-DF2 gave NiCl₂ 1.0 eV, where HSE06 gave 4.2."], "values": {"volume_Å3_per_atom": 14.5, "density_g_per_cm3": 3.33, "formation_energy_eV_per_atom": -2.791, "band_gap_eV": 1.29, "least_direct_gap_eV": 1.29, "magnetic_order": "antiferromagnetic", "net_spin_moment_μB_per_formula_unit": 0.0, "largest_atomic_spin_moment_μB": 3.32}, "structure": {"origin_choice": 2, "cell": {"a": 7.563, "c": 16.228}, "sites": [["Ba", "4b", 0.75, 0.25, 0], ["Fe", "4c", 0.25, 0.25, 0.0905], ["Si", "16g", 0.0163, 0.0661, 0.3461], ["O", "8f", 0.5298, 0.4702, 0.25], ["O", "16g", 0.0013, 0.2199, 0.8643], ["O", "16g", 0.0244, 0.116, 0.0894]], "relaxed_in": "optB88-vdW", "starting_structure": "a measured one from the Crystallography Open Database", "before_relaxation": {"space_group": "P4/ncc", "origin_choice": 2, "cell": {"a": 7.516, "c": 16.077}, "sites": [["Ba", "4b", 0.75, 0.25, 0], ["Fe", "4c", 0.25, 0.25, 0.092], ["Si", "16g", 0.0191, 0.0646, 0.3452], ["O", "8f", 0.5258, 0.4742, 0.25], ["O", "16g", 0.0025, 0.2223, 0.8623], ["O", "16g", 0.0254, 0.1085, 0.09]]}}, "measured": ["Measured at an unlisted temperature: a = 7.516 Å and c = 16.077 Å (Hazen and Burnham, American Mineralogist 59, 1166, 1974; COD 9000418). The relaxed volume is 2.2% larger. In the measured cell, the relaxed fractional coordinates put every atom within 0.06 Å of its measured place."], "notes_on_the_results": {"notes": ["Relaxed BaFeSi₄O₁₀: space group P4/ncc, 64 atoms in the primitive cell, 14.50 Å³ per atom, 3.33 g/cm³", "Neighbours: Ba has 8 O (4 at 2.73 and 4 at 2.92 Å) [4 more O at 3.56 Å]. Fe has 4 O at 1.98 Å [FeO₄ square]. Si has 4 O at 1.60 to 1.65 Å [SiO₄ tetrahedron, angles 105 to 115°]. O1 has 2 Si at 1.62 Å (176° apart). O2 has 2 Si at 1.64 and 1.65 Å (150° apart) and 1 Ba at 2.92 Å. O3 has 1 Si at 1.60 Å, 1 Fe at 1.98 Å (Si–O–Fe 133°) and 1 Ba at 2.73 Å. The shortest Si–Si distance is 3.18 Å, Fe–Si 3.29 Å and Ba–Si 3.50 Å.", "Formation energy: −2.791 eV per atom, from bcc Ba (space group Im-3m), ferromagnetic bcc Fe (space group Im-3m), Si (space group Fd-3m) and O₂ molecules.", "Magnetism: undecided, since the lowest states are too close to rank with confidence. One has a net moment of 4.0 μB per formula unit, and the results here are for another, which is antiferromagnetic, with no net moment. Spins are parallel out to 6.10 Å, and opposed in all of the Fe–Fe pairs at 7.44 Å and in none at 7.56 Å. The spins form (001) layers 2.9 to 5.2 Å apart, two up and two down. The moments within atomic spheres, whose radii are about 0.4 of each atom's shortest bond and so grow with it, are Fe ±3.32, O3 ±0.06 μB. With these spins parallel, the net moment is 4.00 μB per formula unit, which counts the spin outside the spheres too. A doubled cell would be over our limit of 80 atoms, so spins that are one cell apart were parallel in every start.", "This is the lowest state found from five collinear starts. On the structure relaxed from parallel spins, rougher runs with fewer k-points give the states these energies in meV per Fe, by the share of Fe–Fe pairs that are opposed: this order (none at 6.10 Å and all at 7.44 Å), −0.1; parallel, 0; all at 6.10 Å and all at 7.44 Å, +0.1; all at 6.10 Å and none at 7.44 Å, +0.2. With the full k-points, and relaxed only where that promised a gain, this state lies 0.1 meV per Fe below parallel spins. Relaxing this order promised next to no gain, so its structure is the one to which the parallel start relaxed. The list leaves out the state without moments, which lies at +1795.", "Band gap (optB88-vdW): 1.29 eV, direct, at a point near k = (0.38, 0.21, 0.25). The valence bands are as high at A, to within 0.01 eV. The conduction bands are as low at X, to within 0.01 eV. Here k is in the reciprocal axes of the conventional cell."]}, "run_times": {"this_calculation": ["The learned potential PET-OMat, first guess at the structure, which DFT may not use (64 atoms): 10 s on 4 vCPUs (AMD EPYC).", "VASP, optB88-vdW single point, 8 runs (64 atoms): from 3.6 min (8 k-points, light settings) to 20 min (32 k-points, spin-polarised) on 32 vCPUs, summing to 70 min.", "The learned potential PET-OMat, finite-difference Hessian to precondition DFT's relaxation (64 atoms): 17 s on 4 vCPUs (AMD EPYC).", "VASP, optB88-vdW relaxation (64 atoms, 8 k-points, spin-polarised, 5 steps): 37 min on 32 vCPUs (AMD EPYC).", "VASP, optB88-vdW single point with band energies (64 atoms, 32 k-points, bands at 53 k-points, spin-polarised): 2.2 h on 32 vCPUs (AMD EPYC).", "Together these used 128 vCPU-hours."]}}